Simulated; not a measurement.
{"formula": "Sr2IrZn2", "space_group": "C2/m", "property": "Mössbauer parameters", "of": {"nucleus": "193Ir"}, "method": {"name": "r²SCAN", "program": "dft", "known_error": "These runs use's own PAW data, which differ from the ground state's."}, "notes": ["Spin–orbit coupling is left out, which can move the gradients at and beside Ir. In our tests it moved some heavy elements' by next to nothing, and Bi's in Bi₂Se₃ by over half."], "structure": {"cell": {"a": 11.619, "b": 4.227, "c": 11.732, "beta": 114.59}, "sites": [["Sr", "4i", 0.0934, 0, 0.3822], ["Sr", "4i", 0.2969, 0, 0.8705], ["Ir", "4i", 0.4301, 0, 0.1884], ["Zn", "4i", 0.0349, 0, 0.9081], ["Zn", "4i", 0.3806, 0, 0.3718]], "relaxed_in": "r²SCAN", "starting_structure": "a calculated one from the Alexandria database"}, "values": {"sites": {"Ir": {"isomer_shift_mm_per_s": 1.4, "quadrupole_splitting_mm_per_s": 2.17, "Vzz_1e21_V_per_m2": 13.2, "asymmetry": 0.65, "Vzz_axis": "at 85° to its shortest bond (to Zn)"}}}, "ground_state": {"method": "r²SCAN", "program": "dft", "energy_above_hull_meV_per_atom": null, "magnetic_order": "none"}, "notes_on_the_results": {"notes": ["The parameters are for atoms at rest. Velocities are for the γ ray of 73 keV. The splitting has the sign of eQVzz, for the ground level's tabulated quadrupole moment Q of +751 mb (Stone, IAEA, INDC(NDS)-0833, 2021).", "By Löwdin's projections in the DFT code, Ir's d orbitals hold 8.50 electrons, and dxy + dx²−y² − (dxz + dyz)/2 − dz² is −0.06, with z along the axis of Vzz. These counts move charge from anions to cations, so they compare only between sites with like neighbours, and to about 0.03 electron. A positive imbalance makes Vzz more positive, but uneven p orbitals, which aren't counted, often outweigh it.", "The isomer shift is against Ir metal, from the density at the nucleus by a straight line that is fitted to the measured shifts of 7 sites. So few sites make the known error itself unsure, and five of them are complex ions, which we calculated in salts of our own choice.", "The remaining notes are on the crystal's structure and ground state.", "We don't give the energy above the hull, which is in doubt."]}, "run_times": {"this_property": ["r²SCAN single point with electric field gradients (10 atoms, 1,680 k-points): 49 s on 16 vCPUs (Intel Xeon).", "r²SCAN single point with electric field gradients on a coarser k-mesh as a check (10 atoms, 800 k-points): 90 s on 4 vCPUs (Intel Xeon).", "r²SCAN single point (10 atoms, 400 k-points): 38 s on 16 vCPUs (Intel Xeon).", "Together these used 29 vCPU-minutes."]}}